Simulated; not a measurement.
{"formula": "C20H12N6O2", "space_group": "P2_1/c", "property": "refractive index and optical absorption", "method": {"name": "r²SCAN+rVV10 by independent particles, moved to HSE06's gap, without excitons, local fields, phonons or spin–orbit coupling", "program": "dft", "known_error": "In our tests on three crystals of molecules or rare-gas atoms the refractive index was 6 to 9% too high, partly because their relaxed cells are denser than the measured ones."}, "notes": ["Local fields, which are strong in a molecule or a molecular ion, would lower the index most along its bonds, and can halve the birefringence, though they hardly changed a carbonate's.", "The onsets rest on HSE06's gap, which is too narrow in such crystals, and leave out excitons, which lower a real edge and so take back much of that error, or reverse it. In our two tests, that gap lay 0.3 and 0.4 eV above the measured edge of absorption.", "The remaining notes are on the crystal's structure and ground state.", "In a crystal of molecules, the gap in r²SCAN+rVV10 was typically 35 to 45% narrower than by G₀W₀ in our tests."], "values": {"refractive_index_at_long_wavelengths": 1.94, "electronic_permittivity": 3.75, "refractive_index_at_589_nm": 2.08, "refractive_index_at_589_nm_by_polarisation": {"along b": 1.82, "at 43° from c": 2.01, "at 30° from a": 2.37}, "birefringence_at_long_wavelengths": 0.422, "birefringence_at_589_nm": 0.552, "abbe_number": 6.6, "onset_of_direct_absorption_at_1_per_μm_eV": 3.13, "onset_above_band_gap_eV": 0.01, "onset_of_direct_absorption_at_10_per_μm_eV": 3.16, "direct_absorption_at_589_nm_per_μm": 0, "efficiency_of_an_ideal_solar_cell_0.5_μm_thick_by_direct_absorption_percent": 3.2}, "structure": {"cell": {"a": 6.292, "b": 7.269, "c": 17.913, "beta": 103.2}, "sites": [["C", "4e", 0.0207, 0.0348, 0.1783], ["C", "4e", 0.0332, 0.0338, 0.4265], ["C", "4e", 0.1133, 0.5143, 0.6181], ["C", "4e", 0.1464, 0.0657, 0.5648], ["C", "4e", 0.1809, 0.1001, 0.4916], ["C", "4e", 0.3017, 0.5928, 0.7668], ["C", "4e", 0.3117, 0.6084, 0.6344], ["C", "4e", 0.372, 0.2007, 0.4839], ["C", "4e", 0.4096, 0.6473, 0.7109], ["C", "4e", 0.4048, 0.669, 0.5719], ["H", "4e", 0.0297, 0.0201, 0.0602], ["H", "4e", 0.059, 0.0579, 0.3694], ["H", "4e", 0.1339, 0.608, 0.3334], ["H", "4e", 0.2607, 0.1187, 0.6148], ["H", "4e", 0.3704, 0.6239, 0.8269], ["H", "4e", 0.4357, 0.2192, 0.7737], ["O", "4e", 0.4024, 0.2395, 0.4129], ["N", "4e", 0.1108, 0.5036, 0.7517], ["N", "4e", 0.3235, 0.653, 0.4986], ["N", "4e", 0.4674, 0.7379, 0.4623]], "relaxed_in": "r²SCAN+rVV10", "starting_structure": "a measured one from the Crystallography Open Database"}, "ground_state": {"method": "r²SCAN+rVV10", "program": "dft", "energy_above_hull_meV_per_atom": 289, "magnetic_order": "none"}, "notes_on_the_results": {"notes": ["Every transition is moved up by 0.65 eV, which makes the least direct gap 3.13 eV, as in HSE06. That is also its band gap, to within 0.02 eV.", "The transition across r²SCAN+rVV10's least direct gap, at Γ, is allowed: its Kane energy 2|p|²/m is 2.62 eV, as a mean over polarisations. That is summed over the 2 transitions within about 0.03 eV of the lowest. Another strong transition lies only 0.08 eV higher, and isn't counted.", "Some polarisation reaches 1 per μm at 3.13 eV, and at 3.86 eV all of them do, a spread of 0.73 eV. The first polarisation lies at 16° from a and the last at 34° from c, 85° apart.", "Up to 10 eV, the mean ε₂, smoothed by 0.1 eV, has peaks of 6.5 at 3.3 eV, 3.4 at 4.9 eV, 3.7 at 6.1 eV and 1.7 at 7.6 eV.", "Sunlight (AM1.5G) offers 1.3 mA/cm² above the band gap of 3.12 eV, of which a film 500 nm thick on a mirror, with no reflection at its front, absorbs 1.2. With only the radiative loss of a perfect absorber with that gap, a film's efficiency would be 3.2%.", "The remaining notes are on the crystal's structure and ground state.", "Its volume ends 6% smaller than in the measured structure from which it began. The calculation leaves out thermal and zero-point expansion."]}, "run_times": {"this_property": ["HSE06 single point with band energies (80 atoms, 12 k-points, bands at 6 k-points): 41 s on 32 vCPUs (Intel Xeon).", "r²SCAN+rVV10 single point with independent-particle optics (80 atoms, 24 k-points, 12-point k-mesh for the optics, 327 bands, k·p interpolation between the k-points): 42 s on 16 vCPUs (Intel Xeon).", "r²SCAN+rVV10 single point with independent-particle optics (80 atoms, 24 k-points, 1 k-point for the optics, 103 empty bands): 20 s on 16 vCPUs (AMD EPYC).", "Together these used 38 vCPU-minutes."]}}